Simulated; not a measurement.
{"formula": "La2PBr2", "space_group": "P-3m1", "property": "Bader charges", "method": {"name": "r²SCAN+rVV10, with Bader's analysis of the density", "program": "our DFT code", "known_error": "In our tests on over 100 crystals, our DFT code's and VASP's mean charges of an element differed by 0.01 e in the median, and by about 0.3 e at most, in perchlorates, where our DFT code's match a calculation with all the electrons."}, "notes": ["A Bader charge is not an oxidation state: in a salt it's usually smaller, and in an alloy it also counts how the atoms share the space.", "Our own script averages the atoms' charges, and gives any maximum of the density on a bond between two like atoms of a non-metal or metalloid to those atoms.", "Electrons between the atoms, as in an electride, count as an atom's unless the density has a maximum there."], "values": {"mean_charges_e": {"La": 1.69, "P": -1.89, "Br": -0.74}, "mean_basin_volumes_Å3": {"La": 22.9, "P": 32.1, "Br": 39.1}}, "structure": {"cell": {"a": 4.251, "c": 10.044}, "sites": [["La", "2d", "1/3", "2/3", 0.1632], ["P", "1a", 0, 0, 0], ["Br", "2d", "1/3", "2/3", 0.6512]], "relaxed_in": "r²SCAN+rVV10", "starting_structure": "a calculated one from the Materials Project"}, "ground_state": {"method": "r²SCAN+rVV10", "program": "our DFT code", "energy_above_hull_meV_per_atom": 0, "magnetic_order": "none"}, "run_times": {"this_property": ["Our DFT code, r²SCAN+rVV10 single point with Bader charges (5 atoms, 576 k-points): 12 s on 4 vCPUs (AMD EPYC)."]}}